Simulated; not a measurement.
{"formula": "ScPd9Bi2", "space_group": "P4/mmm", "property": "relaxed structure and formation energy", "method": {"name": "r²SCAN", "program": "dft", "known_error": "On alloys and other crystals with few anions or none in our tests, it missed measured formation enthalpies by 0.05 eV per atom and volumes by 1.5% on average. Its competing phases and elements may have used any of our builds. Put on one zero, their energies agreed within 0.13 meV per atom in nine of ten, but about one magnetic run in fifty ended in another state."}, "notes": ["A learned potential took the relaxation's first steps, and DFT finished it. No distortion of lower symmetry was looked for, except any that an order of spins or orbitals brings, so the crystal may be unstable against one.", "The hull is built from a list of measured and predicted phases of these elements, in the same method. Most of those were relaxed by a learned potential and then loosely by DFT, which in a few left the potential's cell as it was.", "In our tests the cohesive energies of 22 transition metals missed by 0.4 eV per atom on average, and a compound carries its elements' errors in proportion.", "Without spin–orbit coupling, which lowers free atoms of Tl, Pb, Bi and Po, the cohesive energy is too high.", "The states at the Fermi level are averaged over about 0.1 eV.", "A label such as Pd1 counts that element's sites, in the structure's order.", "The formation energy is relative to hcp Sc (ferromagnetic in r²SCAN, unlike the real metal; the moments lower that metal by about 40 meV per Sc atom), fcc Pd (ferromagnetic in r²SCAN, unlike the real metal; the moments lower that metal by about 10 meV per Pd atom) and rhombohedral Bi.", "Our list of phases has no other structure of this formula, so none was compared."], "structure": {"cell": {"a": 4.06, "c": 12.155}, "sites": [["Sc", "1a", 0, 0, 0], ["Pd", "1c", 0.5, 0.5, 0], ["Pd", "2e", 0, 0.5, 0.5], ["Pd", "2h", 0.5, 0.5, 0.3332], ["Pd", "4i", 0, 0.5, 0.1588], ["Bi", "2g", 0, 0, 0.3276]], "relaxed_in": "r²SCAN", "before_relaxation": {"source": "a calculated one from the Alexandria database", "space_group": "P4/mmm", "cell": {"a": 4.093, "c": 12.292}, "sites": [["Sc", "1a", 0, 0, 0], ["Pd", "1c", 0.5, 0.5, 0], ["Pd", "2e", 0, 0.5, 0.5], ["Pd", "2h", 0.5, 0.5, 0.3328], ["Pd", "4i", 0, 0.5, 0.1585], ["Bi", "2g", 0, 0, 0.3268]]}}, "values": {"formation_energy_eV_per_atom": -0.445, "energy_above_hull_meV_per_atom": 11, "cohesive_energy_eV_per_atom": 4.24, "band_gap_eV": 0.0, "states_at_fermi_level_per_eV_per_atom": 0.36, "unenhanced_sommerfeld_coefficient_mJ_per_K2_per_mol_of_atoms": 0.86, "density_g_per_cm3": 11.78, "volume_Å3_per_atom": 16.69, "magnetic_order": "none", "formation_energy_with_spin_orbit_eV_per_atom": -0.408, "band_gap_with_spin_orbit_eV": 0.0, "states_at_fermi_level_with_spin_orbit_per_eV_per_atom": 0.45, "dimensions_of_bonding": 3, "is_polar": false, "nearest_neighbours_Å": {"Pd–Pd": 2.8, "Sc–Pd": 2.8, "Pd–Bi": 2.87}, "neighbours": {"Sc": "12 Pd (8 at 2.80 and 4 at 2.87 Å) [cuboctahedron]", "Pd1": "8 Pd at 2.80 Å and 4 Sc at 2.87 Å [cuboctahedron]", "Pd2": "8 Pd at 2.87 Å and 4 Bi at 2.92 Å [cuboctahedron]", "Pd3": "8 Pd (4 at 2.87 and 4 at 2.93 Å) and 4 Bi at 2.87 Å [cuboctahedron]", "Pd4": "2 Sc at 2.80 Å, 8 Pd (2 at 2.80, 4 at 2.87 and 2 at 2.93 Å) and 2 Bi at 2.89 Å [cuboctahedron]", "Bi": "12 Pd (4 at 2.87, 4 at 2.89 and 4 at 2.92 Å) [cuboctahedron]"}, "shortest_distances_of_other_pairs_Å": {"Sc–Bi": 3.98}, "lowest_mixture_of_other_formulas": [{"formula": "ScPd6Bi", "space_group": "P4/mmm", "share_of_atoms": 0.667, "formation_energy_eV_per_atom": -0.564, "structure_is_from": "Alexandria"}, {"formula": "Pd3Bi", "space_group": "Pmma", "share_of_atoms": 0.333, "formation_energy_eV_per_atom": -0.239, "structure_is_from": "the Materials Project"}], "energy_above_that_mixture_meV_per_atom": 11}, "notes_on_the_results": {"notes": ["The values with spin–orbit coupling rest on a further run, with no atom moved. All the others leave it out. In our tests on four compounds of Pb, formation energies lay 0.12 eV per atom below measured enthalpies on average without the coupling, and 0.03 below with it. The coupling's change in the states at the Fermi level is only rough, above all near a band's edge, since its tetrahedra aren't corrected for the bands' curvature.", "The relaxed crystal is itself among the listed phases, one from Alexandria.", "No lower state came from starting with parallel spins."]}, "run_times": {"relaxation_and_ground_state": ["The learned potential PET-MAD, first guess at the structure, which DFT may not use (12 atoms): 19 s on 4 vCPUs (AMD EPYC).", "r²SCAN single point, 5 runs (12 atoms): from 11 s (144 k-points, light settings) to 24 s (432 k-points) on 4 vCPUs (AMD EPYC), summing to 84 s.", "r²SCAN relaxation (12 atoms, 243 k-points, 6 steps): 12 s on 16 vCPUs (AMD EPYC).", "r²SCAN single point with band energies (12 atoms, 256 k-points, bands at 130 k-points): 13 s on 16 vCPUs (AMD EPYC).", "r²SCAN single point with density of states (12 atoms, 147 k-points, 1,176-point k-mesh for the density of states): 12 s on 16 vCPUs (AMD EPYC).", "r²SCAN+SOC single point with density of states (12 atoms, 147 k-points, 1,176-point k-mesh for the density of states): 41 s on 16 vCPUs (AMD EPYC).", "Together these used 28 vCPU-minutes."]}}